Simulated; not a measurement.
{"formula": "YPt6Zn", "space_group": "P4/mmm", "property": "Bader charges", "method": {"name": "r²SCAN, with Bader's analysis of the density", "program": "our DFT code", "known_error": "In our tests on over 100 crystals, our DFT code's and VASP's mean charges of an element differed by 0.01 e in the median, and by about 0.3 e at most, in perchlorates, where our DFT code's match a calculation with all the electrons."}, "notes": ["Sites are numbered by element in the order of the structure's list, and are given only where an element's atoms differ by 0.05 e or more.", "A Bader charge is not an oxidation state: in a salt it's usually smaller, and in an alloy it also counts how the atoms share the space.", "Our own script averages the atoms' charges, and gives any maximum of the density on a bond between two like atoms of a non-metal or metalloid to those atoms.", "Electrons between the atoms, as in an electride, count as an atom's unless the density has a maximum there.", "The values leave out spin–orbit coupling."], "structure": {"cell": {"a": 4.023, "c": 7.903}, "sites": [["Y", "1a", 0, 0, 0], ["Pt", "1c", 0.5, 0.5, 0], ["Pt", "1d", 0.5, 0.5, 0.5], ["Pt", "4i", 0, 0.5, 0.2662], ["Zn", "1b", 0, 0, 0.5]], "relaxed_in": "r²SCAN", "starting_structure": "a calculated one from the Alexandria database"}, "values": {"mean_charges_e": {"Y": 1.79, "Pt": -0.43, "Zn": 0.78}, "charges_of_unlike_sites_e": {"Pt1": -0.62, "Pt2": -0.22, "Pt3": -0.43}, "mean_basin_volumes_Å3": {"Y": 12.0, "Pt": 17.7, "Zn": 9.9}}, "ground_state": {"method": "r²SCAN", "program": "our DFT code", "energy_above_hull_meV_per_atom": 5, "magnetic_order": "none"}, "run_times": {"this_property": ["Our DFT code, r²SCAN single point with Bader charges (8 atoms, 648 k-points): 21 s on 4 vCPUs (AMD EPYC)."]}}